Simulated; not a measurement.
{"formula": "ZnInAsTe", "space_group": "R3m", "property": "point defect", "of": {"defect": "Zn vacancy"}, "method": {"name": "HSE06 supercell at one k-point, with the atoms held where r²SCAN+rVV10 left them after a search in PBEsol, and corrected for its size", "program": "VASP 6.6.1, with our DFT code for the band gap and the permittivities, and pydefect 0.10.1 for the correction", "known_error": "This sort of defect wasn't checked systematically, but donors' levels deeper than 0.1 eV were 0.3 eV from measured ones on average, and anion vacancies' 0.5 eV."}, "notes": ["Charges from +2 to −2 were calculated, in a supercell of 48 atoms whose images lie 11.4 Å apart. There, at one mean-value k-point, away from Γ, VASP relaxed 13 defect structures with PBEsol, and then, with r²SCAN+rVV10, the best at each charge that the defect held. A relaxation stops, often at its first step in the second functional, once it is predicted to gain under 4 meV more in the first or 8 meV in the second, and that gain is counted. One that runs out of steps may have up to 50 meV left. The size correction (after Kumagai and Oba) uses a static permittivity of 12.9.", "Only the nearest neighbours are listed, so longer bonds may be left out.", "The remaining notes are on the crystal's structure and ground state.", "Without spin–orbit coupling, a narrow gap in r²SCAN+rVV10 of a compound of Sb, Te, Hg or Tl can be too wide as well as too narrow.", "With spin–orbit coupling a gap in r²SCAN+rVV10 is usually too narrow, so it needn't be nearer the real one than the gap without."], "caution": "Some of these results are doubtful; see the notes after them.", "structure": {"cell": {"a": 4.303, "c": 21.095}, "sites": [["Zn", "3a", 0, 0, 0], ["In", "3a", 0, 0, 0.4875], ["As", "3a", 0, 0, 0.1149], ["Te", "3a", 0, 0, 0.6227]], "relaxed_in": "r²SCAN+rVV10", "starting_structure": "a calculated one, made by putting other elements into a structure from the Materials Project or the Crystallography Open Database and relaxing it with the learned potential PET-OMat"}, "values": {"host_band_gap_eV": 1.01, "stable_charges": [2, -2], "further_charges_may_be_stable": true, "transition_levels": [{"charges": "+2/-2", "above_valence_band_eV": 0.14, "below_conduction_band_eV": 0.87}]}, "ground_state": {"method": "r²SCAN+rVV10", "program": "our DFT code", "energy_above_hull_meV_per_atom": 10, "magnetic_order": "none"}, "notes_on_the_results": {"notes": ["VASP then ran HSE06 on three of the defect's structures and on the perfect cell, with the atoms held. Those are the states that were stable in r²SCAN or might become so, and the hybrid hasn't tested any other charge. The valence-band top is the perfect cell's highest level, moved by r²SCAN's step from its k-point to the true top, and the gap of 1.0 eV is HSE06's by our DFT code. These values leave out spin–orbit coupling, which narrows the ground state's gap by 0.19 eV.", "As the Fermi level rises through the gap, the defect's charge goes from +2 to −2. (+2/−2) lies 0.14 eV above the valence-band top and 0.87 eV below the conduction-band bottom. It takes more than one electron at once (negative U), and there the charge +1 lies at most 0.42 eV higher (as −2 with free holes), 0 lies 0.11 eV higher by a hydrogen-like estimate and −1 lies 0.00 eV higher by a hydrogen-like estimate.", "Counting from the valence-band top, the study from r²SCAN+rVV10's energies, in the same gap, has (0/−1) shallow, about 0.035 eV from the valence-band top by a hydrogen-like model; (−1/−2) shallow, about 0.14 eV from the valence-band top by a hydrogen-like model.", "At a charge of −2, its nearest As (at first 2.42 Å away) moves about 0.25 Å inwards, and its 3 nearest Te (at first 2.65 Å away) move about 0.15 Å inwards. At a charge of +2, one Te atom nearby moves 1.7 Å towards the site, and then has 1 As at 2.69 Å, 1 Zn at 2.87 Å and 1 Te at 2.87 Å.", "In HSE06 some of the charge is in a band at a charge of −1, so that state is left out.", "At a charge of 0 or above, the vacancy's holes can bond the anions around it in many ways. So further starting structures brought those anions together, or moved one towards the empty site. The most promising new structures, if any, were also relaxed in r²SCAN+rVV10, and count where it finds them clearly lower. A still lower one isn't ruled out. That near the valence-band top, and at so high a charge, (+2/−2) may not lie in the gap at all, given the error of the correction for the cell's size.", "These further numbers aren't settled. A state at a charge of −1 isn't counted, since some of the charge is in a band. If it is counted, then by HSE06's own states, at +2, −1 and −2, (+2/−1) lies 0.01 eV above the valence-band top, and (−1/−2) lies 0.48 eV below the conduction-band bottom. The energy of so spread a hole depends on the cell. At its one k-point, the perfect crystal's highest filled level lies 0.09 eV below the valence-band top, and the hole gains up to 0.10 eV by exchange with itself.", "A charge of 0 or −1 came out stable in r²SCAN, and here its energy is only an estimate, so the level that skips it may be false."]}, "run_times": {"this_property": ["Our DFT code, r²SCAN single point, 2 runs (4 atoms): 5 s (108 k-points) and 6 s (392 k-points) on 4 vCPUs.", "Our DFT code, r²SCAN single point with band energies, 5 runs (4 atoms, 196 k-points): from 7 s (bands at 4 k-points) to 19 s (bands at 150 k-points) on 4 vCPUs, summing to 52 s.", "Our DFT code, HSE06 single point with band energies (4 atoms, 196 k-points, bands at 2 k-points): 53 s on 16 vCPUs (AMD EPYC).", "Our DFT code, r²SCAN DFPT Γ-point phonons, permittivity and Born charges with their ground state (4 atoms, 392 k-points, further k-points of its own for the field's response): 73 s on 16 vCPUs (AMD EPYC).", "pydefect, finite-size charge corrections, 12 runs: 2 s each on 4 vCPUs, summing to 24 s.", "Its runs, timed or not, include those on the perfect crystal, and the semilocal search for the defect's structures."]}}